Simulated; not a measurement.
{"formula": "CaAlSiH", "space_group": "P3m1", "property": "elastic stiffness", "method": {"name": "r²SCAN, from the stresses under strains of about 1% with the atoms relaxed, at 0 K", "program": "dft", "known_error": "In our tests of r²SCAN on semiconductors and insulators without moments, the bulk modulus was typically 6% from the measured one (167 crystals), and the shear modulus 4%, mostly too high (57)."}, "notes": ["The constants are the independent ones, in Voigt's notation, with x along a and y in the plane of a and b.", "The first three moduli are a polycrystal's, as Hill's means of Reuss's and Voigt's bounds, and they give the sound speeds and the Debye temperature. The hydrostatic bulk modulus is a single crystal's, in the limit of zero pressure. The minimum conductivity is Cahill's estimate of what vibrations alone would carry in the same solid fully disordered, at high temperature, and isn't the crystal's.", "An elastically stable crystal can still have unstable vibrations."], "structure": {"cell": {"a": 4.126, "c": 4.732}, "sites": [["Ca", "1a", 0, 0, 0], ["Al", "1b", "1/3", "2/3", 0.4578], ["Si", "1c", "2/3", "1/3", 0.5671], ["H", "1b", "1/3", "2/3", 0.0916]], "relaxed_in": "r²SCAN", "starting_structure": "a calculated one from the Materials Project"}, "values": {"bulk_modulus_GPa": 58.3, "shear_modulus_GPa": 42.7, "young_modulus_GPa": 103, "poisson_ratio": 0.21, "elastically_stable": true, "elastic_constants_GPa": {"C11": 158, "C12": 49.7, "C13": 23.5, "C33": 68.7, "C44": 38.9, "C14": -13.0}, "density_g_per_cm3": 2.29, "hydrostatic_bulk_modulus_GPa": 52.4, "bulk_modulus_bounds_GPa": [52.4, 64.2], "shear_modulus_bounds_GPa": [39.8, 45.5], "universal_anisotropy_index": 0.94, "bulk_over_shear_modulus": 1.37, "young_moduli_along_x_y_z_GPa": [131, 131, 63.4], "linear_compressibilities_along_x_y_z_per_TPa": [3.44, 3.44, 12.2], "longitudinal_sound_speed_km_per_s": 7.09, "transverse_sound_speed_km_per_s": 4.32, "mean_sound_speed_km_per_s": 4.77, "debye_temperature_K": 547, "minimum_lattice_thermal_conductivity_W_per_m_K": 1.3}, "ground_state": {"method": "r²SCAN", "program": "dft", "energy_above_hull_meV_per_atom": 5, "magnetic_order": "none"}, "notes_on_the_results": {"notes": ["The remaining notes are on the crystal's structure and ground state.", "At its size, the gap in r²SCAN is typically 20 to 40% too narrow, by our tests, and can be under half the real one."]}, "run_times": {"this_property": ["r²SCAN relaxation in a fixed cell for the elastic constants, 4 runs (4 atoms, 900 k-points): from 19 s (3 steps) to 38 s (4 steps) on 4 vCPUs, summing to 1.9 min."]}}